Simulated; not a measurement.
{"series": "Wet etching of SiF₃–OAl(OH)₃⁻, with 3 further water molecules", "what_changes": "the etchant", "about": "These values are gathered from the members' own records, and the series may have further members that aren't given here. A pair of members is compared in the methods that have both. The methods disagree on it if two put it in opposite orders, each by more than any stated margin, and it's otherwise too close to tell if one is within that margin. Signs are counted likewise. A percentage is null where the mean size is within the margin. Agreement between methods doesn't show that they're right.", "quantities": [{"quantity": "the free-energy barrier at 25 °C, in kJ/mol, as the largest rise from the separate reactants, their complex or an intermediate", "methods_and_checks": ["Each cluster is a free molecule, whose name gives the bond that breaks after a dash, or as atoms 1 and 2 of its SMILES, and one step's rate isn't a film's etch rate. The functionals' values are def2-TZVPD single points by PySCF 2.15.1, in SMD water unless another continuum is named, on B3LYP-D4's structures, which a learned potential proposed, and with B3LYP-D4's vibrations. Any CCSD(T) is Psi4 1.11's DLPNO, with MP2's correction to the basis limit and ωB97M-V's solvation. The separate reactants are the cluster alone, and the etchant with its waters, each at 1 mol/L but for water, which is pure. Every method's barrier is along the path whose top is the lowest found by ωB97M-V, though it may start from a minimum beside that path, and every method's highest free energy is on that same path, which needn't be the lowest by the other methods. These calculations missed their check against measurements. ωB97M-V's barriers are 13 kJ/mol (17%) off on average for molecules in water, and order 49 of 53 clearly different pairs rightly, but its differences are about as far off as the measured ones are large. Against films' etch rates it's 27 kJ/mol (30%) off for Si, Ge and their compounds, and 44 (54%) too low for metals' oxides. It orders only 24 of 35 clear pairs of films rightly, and wrongly makes nitride faster than silica in dilute HF, and Ge slower than Si in H₂O₂.", "A metal starts with at most four neighbours here, fewer than it has in many solids, and so may react far more easily than its film. Its levels include its uptake of water, which is taken to be fast, so they aren't like for like with a nonmetal's. It can take up only the case's own few waters, which it shares with any second metal, so it may still have too few.", {"for": ["OH⁻", "H₃O⁺ (hydrolysis)", "water, helped by H₃PO₄"], "about": "Water's own path also runs in such a bath, so a barrier above water's doesn't mean that this etchant slows the step."}, {"for": ["HF with H₃O⁺"], "about": "The etchant's parts start together, and the cost of bringing them together from a dilute bath is left out."}], "members": [{"member": "water", "note": "Associative.", "ωB97M-V": 48.0, "PBE0-D3(BJ)": 51.5, "r²SCAN-D4": 43.0, "LC-ωPBE-D3(BJ)": 49.7, "ωB97M-V in C-PCM": 48.2}, {"member": "OH⁻", "note": "Associative. Its record lists a doubt.", "ωB97M-V": 66.5, "PBE0-D3(BJ)": 74.8, "r²SCAN-D4": 66.6, "LC-ωPBE-D3(BJ)": 70.5, "ωB97M-V in C-PCM": 66.4}, {"member": "H₃O⁺ (hydrolysis)", "note": "Associative.", "ωB97M-V": 43.3, "PBE0-D3(BJ)": 46.7, "r²SCAN-D4": 42.6, "LC-ωPBE-D3(BJ)": 46.2}, {"member": "HF", "note": "Associative.", "ωB97M-V": 31.8, "PBE0-D3(BJ)": 33.8, "r²SCAN-D4": 31.5, "LC-ωPBE-D3(BJ)": 35.6, "ωB97M-V in C-PCM": 32.5}, {"member": "F⁻", "note": "Associative. Its record lists a doubt.", "ωB97M-V": 48.3, "PBE0-D3(BJ)": 51.1, "r²SCAN-D4": 37.1, "LC-ωPBE-D3(BJ)": 49.7, "ωB97M-V in C-PCM": 50.4}, {"member": "HF₂⁻", "note": "Associative. Its record lists a doubt.", "ωB97M-V": 45.1, "PBE0-D3(BJ)": 44.1, "r²SCAN-D4": 30.5, "LC-ωPBE-D3(BJ)": 50.9, "ωB97M-V in C-PCM": 40.8}, {"member": "HF with H₃O⁺", "note": "Associative. Its zero leaves out the coming together of HF and H₃O⁺ from a dilute bath, whose free energy is +21 kJ/mol by ωB97M-V at 1 mol/L, from three waters round each.", "ωB97M-V": 41.5, "PBE0-D3(BJ)": 40.6, "r²SCAN-D4": 41.3, "LC-ωPBE-D3(BJ)": 45.5, "ωB97M-V in C-PCM": 39.6}, {"member": "H₃PO₄", "note": "Associative.", "ωB97M-V": 38.1, "PBE0-D3(BJ)": 47.2, "r²SCAN-D4": 44.3, "LC-ωPBE-D3(BJ)": 38.0, "ωB97M-V in C-PCM": 45.6}, {"member": "water, helped by H₃PO₄", "note": "Associative. Its record lists a doubt.", "ωB97M-V": 37.0, "PBE0-D3(BJ)": 53.9, "r²SCAN-D4": 41.0, "LC-ωPBE-D3(BJ)": 40.2, "ωB97M-V in C-PCM": 45.3}]}, {"quantity": "the path's highest free energy above the separate reactants at 25 °C, in kJ/mol", "methods_and_checks": ["Each cluster is a free molecule, whose name gives the bond that breaks after a dash, or as atoms 1 and 2 of its SMILES, and one step's rate isn't a film's etch rate. The functionals' values are def2-TZVPD single points by PySCF 2.15.1, in SMD water unless another continuum is named, on B3LYP-D4's structures, which a learned potential proposed, and with B3LYP-D4's vibrations. Any CCSD(T) is Psi4 1.11's DLPNO, with MP2's correction to the basis limit and ωB97M-V's solvation. The separate reactants are the cluster alone, and the etchant with its waters, each at 1 mol/L but for water, which is pure. Every method's barrier is along the path whose top is the lowest found by ωB97M-V, though it may start from a minimum beside that path, and every method's highest free energy is on that same path, which needn't be the lowest by the other methods. These calculations missed their check against measurements. ωB97M-V's barriers are 13 kJ/mol (17%) off on average for molecules in water, and order 49 of 53 clearly different pairs rightly, but its differences are about as far off as the measured ones are large. Against films' etch rates it's 27 kJ/mol (30%) off for Si, Ge and their compounds, and 44 (54%) too low for metals' oxides. It orders only 24 of 35 clear pairs of films rightly, and wrongly makes nitride faster than silica in dilute HF, and Ge slower than Si in H₂O₂.", "A metal starts with at most four neighbours here, fewer than it has in many solids, and so may react far more easily than its film. Its levels include its uptake of water, which is taken to be fast, so they aren't like for like with a nonmetal's. It can take up only the case's own few waters, which it shares with any second metal, so it may still have too few.", {"for": ["OH⁻", "H₃O⁺ (hydrolysis)", "water, helped by H₃PO₄"], "about": "Water's own path also runs in such a bath, so a barrier above water's doesn't mean that this etchant slows the step."}, {"for": ["HF with H₃O⁺"], "about": "The etchant's parts start together, and the cost of bringing them together from a dilute bath is left out."}], "members": [{"member": "water", "ωB97M-V": 48.0, "PBE0-D3(BJ)": 51.5, "r²SCAN-D4": 41.5, "LC-ωPBE-D3(BJ)": 49.7, "ωB97M-V in C-PCM": 48.2}, {"member": "OH⁻", "ωB97M-V": 41.4, "PBE0-D3(BJ)": 46.2, "r²SCAN-D4": 31.5, "LC-ωPBE-D3(BJ)": 43.3, "ωB97M-V in C-PCM": 37.6}, {"member": "H₃O⁺ (hydrolysis)", "ωB97M-V": 28.6, "PBE0-D3(BJ)": 23.7, "r²SCAN-D4": 19.3, "LC-ωPBE-D3(BJ)": 32.1}, {"member": "HF", "ωB97M-V": 20.3, "PBE0-D3(BJ)": 24.8, "r²SCAN-D4": 15.2, "LC-ωPBE-D3(BJ)": 24.4, "ωB97M-V in C-PCM": 17.3}, {"member": "F⁻", "ωB97M-V": 48.3, "PBE0-D3(BJ)": 51.1, "r²SCAN-D4": 34.2, "LC-ωPBE-D3(BJ)": 49.7, "ωB97M-V in C-PCM": 44.9}, {"member": "HF₂⁻", "ωB97M-V": 45.1, "PBE0-D3(BJ)": 44.1, "r²SCAN-D4": 30.0, "LC-ωPBE-D3(BJ)": 50.9, "ωB97M-V in C-PCM": 40.8}, {"member": "HF with H₃O⁺", "ωB97M-V": -25.8, "PBE0-D3(BJ)": -3.9, "r²SCAN-D4": -20.1, "LC-ωPBE-D3(BJ)": -15.9, "ωB97M-V in C-PCM": -37.6}, {"member": "H₃PO₄", "ωB97M-V": 27.7, "PBE0-D3(BJ)": 28.6, "r²SCAN-D4": 19.9, "LC-ωPBE-D3(BJ)": 26.6, "ωB97M-V in C-PCM": 24.4}, {"member": "water, helped by H₃PO₄", "ωB97M-V": 32.4, "PBE0-D3(BJ)": 42.7, "r²SCAN-D4": 25.0, "LC-ωPBE-D3(BJ)": 32.6, "ωB97M-V in C-PCM": 41.3}]}, {"quantity": "the free energy of the whole reaction with the neutral reagent, between separate molecules with no explicit water at 25 °C, in kJ/mol", "methods_and_checks": ["Each cluster is a free molecule, whose name gives the bond that breaks after a dash, or as atoms 1 and 2 of its SMILES, and one step's rate isn't a film's etch rate. The functionals' values are def2-TZVPD single points by PySCF 2.15.1, in SMD water unless another continuum is named, on B3LYP-D4's structures, which a learned potential proposed, and with B3LYP-D4's vibrations. Any CCSD(T) is Psi4 1.11's DLPNO, with MP2's correction to the basis limit and ωB97M-V's solvation. The separate reactants are the cluster alone, and the etchant with its waters, each at 1 mol/L but for water, which is pure.", "Against eight measured equilibria, ωB97M-V's net reactions are 28 kJ/mol (109%) too favourable for the four in which HF replaces a borate's OH, and 6 (47%) off on average for the rest.", {"for": ["HF"], "about": "Against the NBS tables (Wagman et al., J. Phys. Chem. Ref. Data 11, Suppl. 2, 1982), ωB97M-V in SMD hydrates a lone HF 14 kJ/mol (43%) too weakly, and a water 4 kJ/mol (16%) too strongly, which by itself makes the side with HF too high."}], "members": [{"member": "water", "ωB97M-V": 41.5, "PBE0-D3(BJ)": 41.9, "r²SCAN-D4": 41.4, "LC-ωPBE-D3(BJ)": 42.9, "CCSD(T)": 42.7, "ωB97M-V in C-PCM": 47.9}, {"member": "HF", "ωB97M-V": 29.8, "PBE0-D3(BJ)": 31.1, "r²SCAN-D4": 26.6, "LC-ωPBE-D3(BJ)": 33.4, "CCSD(T)": 28.3, "ωB97M-V in C-PCM": 38.6}, {"member": "H₃PO₄", "ωB97M-V": 65.9, "PBE0-D3(BJ)": 65.9, "r²SCAN-D4": 66.3, "LC-ωPBE-D3(BJ)": 65.9, "CCSD(T)": 65.2, "ωB97M-V in C-PCM": 73.1}], "agreement": {"margin": 4.0, "all methods": {"on_each_member's_sign": {"agree": 3, "disagree": 0}, "on_each_pair's_order": {"agree": 3, "disagree": 0}}, "PBE0-D3(BJ) against ωB97M-V": {"on_each_member's_sign": {"agree": 3, "disagree": 0}, "on_each_pair's_order": {"agree": 3, "disagree": 0}, "mean_difference": 0.567, "mean_absolute_difference_as_percent_of_the_mean_size": 1.2, "mean_absolute_difference_in_changes_between_members_as_percent_of_their_mean_size": 3.6}, "r²SCAN-D4 against ωB97M-V": {"on_each_member's_sign": {"agree": 3, "disagree": 0}, "on_each_pair's_order": {"agree": 3, "disagree": 0}, "mean_difference": -0.967, "mean_absolute_difference_as_percent_of_the_mean_size": 2.7, "mean_absolute_difference_in_changes_between_members_as_percent_of_their_mean_size": 10.0}, "LC-ωPBE-D3(BJ) against ωB97M-V": {"on_each_member's_sign": {"agree": 3, "disagree": 0}, "on_each_pair's_order": {"agree": 3, "disagree": 0}, "mean_difference": 1.67, "mean_absolute_difference_as_percent_of_the_mean_size": 3.6, "mean_absolute_difference_in_changes_between_members_as_percent_of_their_mean_size": 10.0}, "CCSD(T) against ωB97M-V": {"on_each_member's_sign": {"agree": 3, "disagree": 0}, "on_each_pair's_order": {"agree": 3, "disagree": 0}, "mean_difference": -0.333, "mean_absolute_difference_as_percent_of_the_mean_size": 2.5, "mean_absolute_difference_in_changes_between_members_as_percent_of_their_mean_size": 7.5}, "ωB97M-V in C-PCM against ωB97M-V": {"on_each_member's_sign": {"agree": 3, "disagree": 0}, "on_each_pair's_order": {"agree": 3, "disagree": 0}, "mean_difference": 7.47, "mean_absolute_difference_as_percent_of_the_mean_size": 16.3, "mean_absolute_difference_in_changes_between_members_as_percent_of_their_mean_size": 6.6}}}]}